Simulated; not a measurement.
{"formula": "BiAmV2O8", "space_group": "I-4m2", "property": "Bader charges", "method": {"name": "r²SCAN, with Bader's analysis of the density", "program": "our DFT code", "known_error": "In our tests on over 100 crystals, our DFT code's and VASP's mean charges of an element differed by 0.01 e in the median, and by about 0.3 e at most, in perchlorates, where our DFT code's match a calculation with all the electrons."}, "notes": ["A Bader charge is not an oxidation state: in a salt it's usually smaller, and in an alloy it also counts how the atoms share the space.", "Our own script averages the atoms' charges, and gives any maximum of the density on a bond between two like atoms of a non-metal or metalloid to those atoms.", "The values leave out spin–orbit coupling.", "The remaining notes are on the crystal's structure and ground state.", "Nearly all the compounds of Am from which the hull is built are copies of like elements' compounds, so a missing competing phase is likelier than usual.", "A partly filled 5f shell has several states in r²SCAN, and a calculation can end in one that is up to 0.1 eV per atom above the lowest, with another gap and another ranking of the magnetic orders. In our tests against measurement, r²SCAN bound trivalent americium too weakly, by about 0.8 eV for each Am atom, and tetravalent by 0.4. So it can make americium divalent where it really isn't.", "The ground state's moments on americium are the spins alone, without the orbital moments that spin–orbit coupling brings. In trivalent americium, the usual kind, the orbital moment cancels the spin, so americium may really have no moment.", "r²SCAN puts the filled 5f levels of americium too high and the empty ones too low, so the real gap may be much wider than r²SCAN's, as it was by 1.5 to 2 eV in our tests of three dioxides.", "The ground state's two gaps alone don't show whether spin–orbit coupling has inverted the bands.", "With spin–orbit coupling a gap in r²SCAN is usually too narrow, unless the bands are inverted, so it needn't be nearer the real one than the gap without.", "r²SCAN can choose the wrong magnetic order, or give one to a crystal that really has none."], "structure": {"cell": {"a": 7.306, "c": 6.426}, "sites": [["Bi", "2a", 0, 0, 0], ["Am", "2c", 0, 0.5, 0.25], ["V", "2b", 0, 0, 0.5], ["V", "2d", 0, 0.5, 0.75], ["O", "8i", 0.1809, 0, 0.6702], ["O", "8i", 0.3196, 0, 0.0801]], "relaxed_in": "r²SCAN", "starting_structure": "a guess, made by putting other elements into another crystal's structure, with its cell estimated from like compounds, by learned potentials and a fit to DFT's volumes"}, "values": {"mean_charges_e": {"Bi": 2.16, "Am": 2.24, "V": 2.25, "O": -1.11}, "mean_basin_volumes_Å3": {"Bi": 16.1, "Am": 16.8, "V": 7.6, "O": 15.4}}, "ground_state": {"method": "r²SCAN", "program": "our DFT code", "energy_above_hull_meV_per_atom": 1, "magnetic_order": "antiferromagnetic"}, "run_times": {"this_property": ["Our DFT code, r²SCAN single point with Bader charges (24 atoms, 108 k-points, spin-polarised): 87 s on 16 vCPUs (Intel Xeon)."]}}